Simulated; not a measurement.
{"film": "amorphous Ga–Zn oxide (Ga:Zn = 1:5)", "defect": "one added F", "series": "Added F atoms in amorphous Ga–Zn oxide (Ga:Zn = 1:5), from site to site", "method": "Plane-wave PAW DFT in our DFT code, at the one k-point (¼, ¼, ¼) and at the film's own fixed lattice. r²SCAN found the structures, with the middle of a smooth cutoff at 330 eV in the searches and then at 540 eV. HSE06, DD-PBE0 and HISS are single points at those structures, at 510 eV. DD-PBE0 has 1/ε∞ = 0.288 of exact exchange, by the film's calculated ε∞, and HISS is a double range-separated hybrid. An even number of electrons was relaxed without spin, and then tested for a lower magnetic state in r²SCAN, but not in the hybrids. \"HSE06, relaxed\" is no single point, but has each structure converged again in HSE06. At each charge DFT relaxed starting structures about the site. Where a first round of those gave a form of the wanted sort, with an even number of electrons, a learned potential proposed more. The lowest form of that sort was taken, which needn't be the lowest in the cell. Where hops were searched, it then settled, step by step, into any lower minimum that it reaches with its charge kept, either over less than 0.2 eV or, if that minimum is no hop away, by a way no higher than its lowest hop. The film wasn't annealed about it. Only the ion F⁻ was searched, between the film's atoms or in the place of an O that it pushes out. The first starts lay within about 3.5 Å of the chosen O, and were followed wherever they relaxed to. A formation energy has the Fermi level at the same method's conduction edge, counts F from ½F₂ at rest, and has Kumagai and Oba's correction for a charge's images. The edges are from a 2×2×2 mesh through Γ. Electrons that spread over more than a quarter of the atoms are the band's, and give no value. Atoms' charges and spins, lengths and harmonic wavenumbers are r²SCAN's, the last with all but the defect's own atoms held. A free energy adds the ideal gases, those atoms' modes and an O₂'s spin states, less the chosen O's three modes for each O of the film that those atoms include or replace, and no other change in the film's vibrations or edges. To see whether the glass itself had relaxed, each of r²SCAN's forms was undone and relaxed, which can miss a gain. A form one hop away wasn't, and may include one. It's the end of a hop that was recorded, and others may end lower. In, Ga and Zn count as bonded to O, F or N within 2.65, 2.35 and 2.5 Å, and to Cl within 0.35 more. Two anions are bonded within 2.1 Å, or 2.3 with Cl. A metal's count of O leaves out an added O₂. Its bond to O is broken or made if it passes that length by 0.15 Å on both sides. Coordinates are in Å from the middle of the defect's anions, or from the O that has most of a lone hole, as are a form's distances to the chosen site and to other forms. The film's change leaves out any atom that is added or taken out, with its bonds.", "film's_making": "The film is modelled by 7 cubic, periodic and stoichiometric cells of 150 atoms, with no surface and no hydrogen of their own. A learned potential cooled each from a melt, at 30 K/ps from 1,900 to 700 K, at no pressure. Most compositions were cooled more slowly, but those like this one then tend to crystallise. 1 more of this film's cells was dropped for beginning to crystallise. r²SCAN relaxed the cells to zero pressure, though a cube keeps a shear stress of about 1 GPa, and aged them: it put a vacancy (neutral, and +2) or a proton at each O, or a hydride beside each metal atom, relaxed, undid that and relaxed again, and kept any form that was over 0.04 eV lower with no O–O or metal–metal bond. A wider search can still find lower ones. A sputtered or ALD film isn't made so, and its structure may differ.", "known_errors": "At 30 sites of ten such defects in three compositions, r²SCAN's search was repeated with up to twice the starts and other random shakes. Of their 55 forms, 51 kept their energy within 0.05 eV. The other four differed by 0.3 to 0.5 eV (20 to 35% of r²SCAN's mean gap), two each way, so a search can miss a lower form. In cells four times as large, relaxed again in r²SCAN at the lower cutoff and with no new search, 55 formation energies moved by 0.13 eV, and 39 levels by 0.12 (root mean squares; both about 9% of that gap). Those of charged added O, of two holes and of two trapped electrons moved by up to 0.5. At the same structures, 16 r²SCAN levels differed in VASP by 0.04 eV, and 47 formation energies by 0.08 (root mean squares; 3 and 6% of that gap).", "lab_check": "No energy or level of this defect in an amorphous film was compared with a measurement, so those and their trends with composition are unchecked. In crystals, the enthalpies of making ZnF₂ and GaF₃ from their metals' oxides and F₂, with O₂ given off, were compared with measured ones, at 298 K and with r²SCAN's harmonic modes. HSE06's were 2.5% off (0.05 eV for each F; a root mean square), within our bar of 0.2 eV, r²SCAN's and DD-PBE0's 3%, and HISS's 6%. HSE06's gap of amorphous InGaZnO₄ is 21% under measured ones, and DD-PBE0's and HISS's are 8 to 9% over.", "cell": {"atoms": "Ga12 Zn60 O78", "side_Å": 12.43, "film's_density_g/cm³": 5.27}, "site": "cell 2, site 142, an O that was chosen at random, apart from its cell's others", "cell's_gap_eV": {"r²SCAN": 1.29, "HSE06": 2.49, "DD-PBE0": 3.56, "HISS": 3.38, "HSE06, relaxed": 2.52}, "calculated_static_permittivity_in_the_correction": 11.1, "charges": [{"charge": "−1", "starting_structures": "45", "it_is": "a fluoride ion", "its_anions": [{"atom": "F", "its_metals_(and_how_many_O_each_has)": "Ga at 2.00 Å (4 O), Zn at 2.04 Å (3 O), Zn at 2.30 Å (4 O)", "Bader_charge_e": -0.8}], "from_the_chosen_site_Å": 4.83, "film's_change": {"furthest_move": "Zn by 0.87 Å", "move_over_0.5_Å": "2 Zn and 1 O", "bonds_broken": "4 Zn–O", "bonds_made": "3 Zn–O"}, "atoms_within_3.5_Å_xyz": "F 0.00 0.00 0.00; Ga -0.50 -1.34 -1.41; Zn -0.02 1.83 -0.88; Zn 1.04 -1.69 1.15; O -0.23 -2.61 -0.08; O 1.99 1.60 -0.66; O -2.00 -0.45 -1.72; Zn 2.45 -0.28 -1.31; O -0.46 -1.57 2.35; O 1.04 -0.85 -2.53; O 2.71 -0.93 0.52; Zn -1.28 0.17 2.64; O -1.91 2.35 -0.41; O -0.11 1.64 -2.83; Zn 3.13 1.04 0.91; O -0.19 1.71 2.97; Zn -1.67 -2.79 1.28", "its_own_atoms'_wavenumbers_cm⁻¹": [370, 301, 203], "formation_energy_eV": {"r²SCAN": -3.58, "HSE06": -3.66, "DD-PBE0": -4.18, "HISS": -4.3, "HSE06, relaxed": -3.67}, "of_which_the_images'_correction_in_r²SCAN_eV": 0.12, "to_add_for_a_free_energy_eV": {"against": "1 bar of F₂", "100 °C": 0.33}}], "notes": ["At charge −1, this is the form into which it settled while its hops were searched, 0.08 eV under the first search's lowest in r²SCAN."], "note_on_the_runs": "A run of rough relaxations has up to four, with the time of all and the steps of the longest.", "run_times": ["rough r²SCAN relaxations of a search, in our DFT code, 15 runs (150 to 151 atoms): 48 to 1,220 s each on 4 vCPUs (AMD EPYC, AMD EPYC 9755, Intel Xeon).", "relaxations with a learned potential, and not DFT (151 atoms): 5 s on one shared H100.", "r²SCAN relaxation and single point, in our DFT code, 4 runs (150 to 151 atoms): 186 to 328 s each on 8 vCPUs (AMD EPYC, AMD EPYC 9755, Intel Xeon).", "single points in HSE06, DD-PBE0, HISS, with the search for lower states, in our DFT code, 3 runs (150 to 151 atoms): 35 to 37 s each on one H100.", "HSE06 relaxation and single point, in our DFT code, 3 runs (150 to 151 atoms): 20 to 35 s each on one H100.", "r²SCAN force constants by finite differences, in our DFT code, 3 runs (150 to 151 atoms): 200 to 309 s each on 8 vCPUs (AMD EPYC 9755, Intel Xeon).", "the molecule F₂ in each method, with its modes, in our DFT code (2 atoms): 238 s on 8 vCPUs (AMD EPYC 9755).", "single points in r²SCAN, HSE06, DD-PBE0, HISS, with the search for lower states, in our DFT code (150 atoms): 101 s on one H100.", "single points in HSE06, with the search for lower states, in our DFT code (150 atoms): 35 s on one H100."]}